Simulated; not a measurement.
{"formula": "LaPdGe", "space_group": "P-6m2", "property": "Bader charges", "method": {"name": "r²SCAN, with Bader's analysis of the density", "program": "our DFT code", "known_error": "In our tests on over 100 crystals, our DFT code's and VASP's mean charges of an element differed by 0.01 e in the median, and by about 0.3 e at most, in perchlorates, where our DFT code's match a calculation with all the electrons."}, "notes": ["A Bader charge is not an oxidation state: in a salt it's usually smaller, and in an alloy it also counts how the atoms share the space.", "Our own script averages the atoms' charges, and gives any maximum of the density on a bond between two like atoms of a non-metal or metalloid to those atoms.", "Electrons between the atoms, as in an electride, count as an atom's unless the density has a maximum there."], "caution": "The crystal's structure or ground state is in some doubt; see the notes after the results.", "values": {"mean_charges_e": {"La": 1.59, "Pd": -0.89, "Ge": -0.7}, "mean_basin_volumes_Å3": {"La": 21.8, "Pd": 23.3, "Ge": 23.0}}, "structure": {"cell": {"a": 4.463, "c": 3.948}, "sites": [["La", "1a", 0, 0, 0], ["Pd", "1d", "1/3", "2/3", 0.5], ["Ge", "1f", "2/3", "1/3", 0.5]], "relaxed_in": "r²SCAN", "starting_structure": "a calculated one from the Open Quantum Materials Database"}, "ground_state": {"method": "r²SCAN", "program": "our DFT code", "energy_above_hull_meV_per_atom": 19, "magnetic_order": "none"}, "notes_on_the_results": {"notes": ["The remaining notes are on the crystal's structure and ground state.", "The crystal lies 19 meV per atom above another structure of this formula, one built by analogy with a form of PrPdGe, in space group Pnma."]}, "run_times": {"this_property": ["Our DFT code, r²SCAN single point with Bader charges (3 atoms, 3,825 k-points): 11 s on 4 vCPUs (AMD EPYC)."]}}